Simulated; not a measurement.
{"material": "A monolayer of TaOBrI (Br and I on alternate bridges, with the metals paired across Br), of NbOI₂'s type", "series": ["Monolayers of NbOI₂'s type, with X, Br and I (Br and I on alternate bridges, with the metals paired across Br): the element X changes", "Monolayers of NbOI₂'s type, with Ta, X and I (X and I on alternate bridges, with the metals paired across X): the element X changes"], "method": "Plane-wave PAW DFT in VASP, with static nuclei and a dipole correction, for a free-standing layer. It's relaxed in r²SCAN+rVV10 at 700 eV and 8×6 k-points, and everything is relaxed again in each of r²SCAN, PBEsol and LDA. The polar form's lattice is relaxed. HSE06 gives single points on the r²SCAN+rVV10 structures, at 450 eV and 6×4 k-points. Levels are generalised Kohn–Sham ones, on the mesh and the lines of symmetry, or for HSE06 on its mesh and at the main method's edges and valleys. Spin–orbit coupling is left out unless it's named, and starts with spin were tried in r²SCAN+rVV10. The layer's type of structure is assumed, and it may never have been made in that form. The polar form is tested by shaking it and relaxing it again without symmetry, in one cell. A reversal is the same in every cell, on the polar form's lattice. Its path is a climbing-image elastic band without symmetry, by way of the lowest of several forms that lie midway between the polarities. Any other of those that lies under that band's top gets a band too, and the lowest top, to within 1%, is the barrier. It's tested for a lower way beside it, by its curvatures or, if it's a midway form, by a shake. HSE06's barrier is only the highest of its energies at the summits and wells of r²SCAN+rVV10's path, and not its own saddle's. Real layers switch by nuclei and moving walls, so the barrier gives no coercive field or Curie temperature. The FFT grids are set by hand, so that compared runs share them, and VASP warns wherever one is under its accurate size.", "definitions": "The layer has metal–oxygen chains along x, which halogens bridge along y, in a rectangular cell of 8 atoms. Its polar shift is the metals' along x, from midway between their oxygens. The pairing is the difference between the long and short metal–metal distances along y. The polarisation is the dipole per area, from Berry phases on the straight way from no shift, and the effective charge is a metal's share of that dipole over the shift.", "known_errors": ["Against measurements, r²SCAN+rVV10's mean absolute error, as a share of their mean, is 0.4% for lattice constants (16 values; 8% in changes between like cases, with 15 of 16 the right way; mark met); 21% for polar displacements in the types of NbOI₂ and CuInP₂S₆ (8 values, mostly too low; 33% in changes between like cases, with 5 of 5 the right way; mark missed); 5% for the metals' pairing in NbOI₂'s type (3 values, mostly too high; 16% in changes between like cases, with 3 of 3 the right way; mark met); and it's right on whether one cell is polar, antipolar or centred for 17 of 17 compounds (mark met). The marks are our own, and were set beforehand. Nearly all those measurements are of bulk crystals, and some at room temperature. They don't include the lattices of SnS, SnSe, GeS or GeSe, on which the methods differ far more.", "Polarisations and barriers weren't checked against measurements. In an early sample of these monolayers, r²SCAN+rVV10's barriers differ from the RPA's by 4.6% (4 cases, mostly above, and 8% at worst). A barrier depends steeply on the lattice. Repeats with other shakes and four times the search found no lower form, and moved the relaxed barriers by up to 0.2 meV a cell in SnS, GeSe and In₂Se₃, and 2.5 meV (0.9%) in CuInP₂S₆.", "In an early sample, Quantum ESPRESSO differs from VASP by 0.1% (2 cases, mostly below, and 0.8% at worst) in the polarisation, and 3.0% (2 cases, and 47% at worst) in the barrier. Each such percentage is the sum of the differences' sizes over the sum of the values'. A later case can differ by more than the sample's worst.", "Band edges and gaps weren't checked against measurements. These methods' gaps, HSE06's included, are usually under a free layer's quasiparticle gap."], "verdict": {"r²SCAN+rVV10": "It has no polar well of 0.1 meV a cell or more.", "r²SCAN": "It has no polar well of 0.1 meV a cell or more.", "PBEsol": "It has no polar well of 0.1 meV a cell or more.", "LDA": "It has no polar well of 0.1 meV a cell or more.", "methods_agree_on_whether_it_has_a_stable_polar_form": "yes"}, "form_relaxed_from_a_polar_start": {"r²SCAN+rVV10": {"lattice_A": [3.853, 7.247], "thickness_A": 4.24, "polar_shift_A": 0.0, "pairing_A": 1.318}, "r²SCAN": {"lattice_A": [3.86, 7.284], "thickness_A": 4.23, "polar_shift_A": 0.0, "pairing_A": 1.333}, "PBEsol": {"lattice_A": [3.854, 7.222], "thickness_A": 4.2, "polar_shift_A": 0.0, "pairing_A": 1.279}, "LDA": {"lattice_A": [3.833, 7.159], "thickness_A": 4.18, "polar_shift_A": 0.0, "pairing_A": 1.256}, "r²SCAN+rVV10_bonds_A": ["Ta: 2 O at 1.93, 2 Br at 2.59, 2 I at 2.87"], "gap_eV": {"r²SCAN+rVV10": 1.14, "r²SCAN": 1.134, "PBEsol": 0.814, "PBEsol with spin–orbit coupling": 0.784, "LDA": 0.785, "HSE06": 1.762}, "valence_and_conduction_edges_against_the_vacuum_above_eV": {"r²SCAN+rVV10": [-5.56, -4.42], "r²SCAN": [-5.547, -4.412], "PBEsol": [-5.254, -4.439], "PBEsol with spin–orbit coupling": [-5.229, -4.445], "LDA": [-5.446, -4.661], "HSE06": [-5.95, -4.188]}, "their_places": {"r²SCAN+rVV10": ["X", "Y"], "PBEsol with spin–orbit coupling": ["X", "Y"], "HSE06": ["X", "Y"]}}, "other_forms'_energies_on_that_lattice_meV_per_cell": {"with no polar shift": {"r²SCAN+rVV10": 0.0, "r²SCAN": 0.0, "PBEsol": 0.0, "LDA": 0.0}, "with the cell's two metals shifted opposite ways": {"r²SCAN+rVV10": "relaxes to no shift", "r²SCAN": "relaxes to no shift", "PBEsol": "relaxes to no shift", "LDA": "relaxes to no shift"}}, "other_forms'_energies_on_their_own_lattices_meV_per_cell": {"with no polar shift": {"r²SCAN+rVV10": 0.0, "r²SCAN": 0.0, "PBEsol": 0.0, "LDA": 0.0}, "with the cell's two metals shifted opposite ways": {"r²SCAN+rVV10": "relaxes to no shift", "r²SCAN": "relaxes to no shift", "PBEsol": "relaxes to no shift", "LDA": "relaxes to no shift"}, "with the metals paired across the other halogen, from a polar start": {"r²SCAN+rVV10": 16.02, "r²SCAN": 20.92, "PBEsol": 48.49, "LDA": 50.81}}, "other_forms_in_larger_cells": {"search": "The learned potential PET-MAD relaxed 96 shaken starts in cells of 1×1, 2×1 and 1×2, on the polar form's lattice. r²SCAN+rVV10 then roughly relaxed its lowest other forms, which can lead back to one that is listed above.", "r²SCAN+rVV10": [{"cell": "1×1", "energy_over_the_polar_form_meV_per_cell": 37.0, "space_group_within_0.1_A": "Pmmm", "size_of_its_step_V": 0.0, "thickness_A": 4.59}]}, "r²SCAN+rVV10_structure_relaxed_from_a_polar_start": {"cell_A": [[3.8535, 0.0, 0.0], [0.0, 7.2471, 0.0], [0.0, 0.0, 19.0]], "fractional_positions": {"Ta": "0.0130 0.7955 0.5000; 0.0130 0.2045 0.5000", "O": "0.5129 0.7881 0.5000; 0.5129 0.2119 0.5000", "Br": "0.0129 0.0000 0.6115; 0.0129 0.0000 0.3885", "I": "0.0129 0.5000 0.6009; 0.0129 0.5000 0.3991"}}, "run_times": ["r²SCAN+rVV10 relaxation in VASP, 8 runs (8 atoms): 209 to 3,872 s each on 16 vCPUs (AMD EPYC, Intel Xeon).", "r²SCAN+rVV10 single point and bands in VASP (8 atoms): 376 s on 32 vCPUs (AMD EPYC).", "r²SCAN+rVV10 relaxation in VASP, 3 runs (8 atoms): 1,046 to 1,636 s each on 32 vCPUs (AMD EPYC, Intel Xeon).", "r²SCAN relaxation in VASP, 5 runs (8 atoms): 208 to 1,802 s each on 16 vCPUs (AMD EPYC, Intel Xeon).", "r²SCAN single point and bands in VASP (8 atoms): 359 s on 32 vCPUs (AMD EPYC).", "r²SCAN relaxation in VASP, 3 runs (8 atoms): 682 to 1,124 s each on 32 vCPUs (AMD EPYC, Intel Xeon).", "PBEsol relaxation in VASP, 7 runs (8 atoms): 106 to 1,601 s each on 16 vCPUs (AMD EPYC, Intel Xeon).", "PBEsol single point and bands in VASP (8 atoms): 222 s on 32 vCPUs (AMD EPYC).", "PBEsol single point and bands with spin–orbit coupling in VASP (8 atoms): 2,260 s on 32 vCPUs (AMD EPYC).", "LDA relaxation in VASP, 7 runs (8 atoms): 109 to 1,937 s each on 16 vCPUs (AMD EPYC, Intel Xeon).", "LDA single point and bands in VASP (8 atoms): 234 s on 32 vCPUs (AMD EPYC).", "HSE06 single point in VASP (8 atoms): 783 s on 32 vCPUs (AMD EPYC).", "r²SCAN+rVV10 single points with spin in VASP (8 atoms): 1,029 s on 16 vCPUs (AMD EPYC).", "a search for other forms with the learned potential PET-MAD (16 atoms): 77 s on 16 vCPUs (AMD EPYC).", "r²SCAN+rVV10 single points in VASP (8 atoms): 169 s on 16 vCPUs (AMD EPYC)."]}